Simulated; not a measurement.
{"formula": "Ti4Ni3Pd2", "space_group": "C2/m", "property": "orbital make-up of the electronic states", "method": {"name": "r²SCAN, with Löwdin's projections of the states", "program": "our DFT code", "known_error": "In our tests on 61 crystals, our DFT code and VASP agreed within 0.05 eV on a centre and 1 point on a share nine times in ten, but another choice of orbitals often changes a share by 10 to 60% of itself, and typically moves a centre by 0.1 eV, or by 0.3 for an early metal's d and 0.7 for a metal's p."}, "notes": ["Our DFT code projects the states on free atoms' orbitals, made orthogonal by Löwdin's method, and our own script averages over energy, so counts and shares are approximate.", "A shell's centre is the mean energy of the middle 80% of its filled states, over all its element's atoms, and its marks are the means around their 10% and 90% points. Its count includes its share of the bonds, so a formally empty shell has one too.", "Energies are from the Fermi level, and states are counted down to −12 eV, or −17 for Ti 3d. A shell may have gaps between its marks, so its centre is a mean and needn't be a level. Weight in a distant band can pull a mark far out, and the centre too.", "Densities of states are of both spins, and are converged to about 5%, except beside narrow peaks and in dips. Those at the Fermi level are averaged over about 0.1 eV, so beside a steep edge they take in its tail.", "The rest of the states lies in shells that aren't named, such as most elements' outer s, or in no orbital, as between the atoms. Most metals' empty p shells aren't projected on, so their neighbours' counts and shares take in part of that weight.", "The remaining notes are on the crystal's structure and ground state.", "r²SCAN can give a metal moments that are too large, or that the real one lacks, and can choose the wrong order."], "caution": "The crystal's structure or ground state is in some doubt; see the notes after the results.", "values": {"filled_shells": {"Ti 3d": {"electrons_per_atom": 2.9, "centre_eV": -2.04, "lower_mark_eV": -4.6, "upper_mark_eV": -0.3}, "Ni 3d": {"electrons_per_atom": 8.8, "centre_eV": -2.09, "lower_mark_eV": -3.5, "upper_mark_eV": -1.1}, "Pd 4d": {"electrons_per_atom": 9.2, "centre_eV": -4.17, "lower_mark_eV": -5.0, "upper_mark_eV": -2.1}}, "states_at_the_fermi_level_per_eV_per_atom": 0.77, "mean_states_per_eV_per_atom_in_ranges_from_the_fermi_level": {"−1.5 to 0 eV": 0.98, "−0.3 to 0 eV": 0.81, "0 to 0.3 eV": 0.89, "0 to 1.5 eV": 1.02}, "shares_at_the_fermi_level_percent": {"Ti 3d": 61, "Ni 3d": 19, "Pd 4d": 6, "the rest": 13}, "states_at_the_fermi_level_per_eV_per_atom_of_its_element": {"Ti 3d": 1.05, "Ni 3d": 0.45, "Pd 4d": 0.21}}, "structure": {"cell": {"a": 8.42, "b": 3.809, "c": 8.146, "beta": 107.18}, "sites": [["Ti", "4i", 0.0305, 0, 0.3459], ["Ti", "4i", 0.3393, 0, 0.1094], ["Ni", "2a", 0, 0, 0], ["Ni", "4i", 0.3437, 0, 0.4458], ["Pd", "4i", 0.3205, 0, 0.7724]], "relaxed_in": "r²SCAN", "starting_structure": "a calculated one from the Alexandria database"}, "ground_state": {"method": "r²SCAN", "program": "our DFT code", "energy_above_hull_meV_per_atom": 93, "magnetic_order": "ferromagnetic", "kind_of_order_is_decided_in_this_method": false}, "notes_on_the_results": {"notes": ["Within 1.5 eV of the Fermi level the density of states, per eV and atom and averaged over about 0.1 eV, is highest (1.59) at −1.45 eV. It stays above half of that from −2.98 to −0.48 eV, which reaches beyond those 1.5 eV. Within 1.5 eV of the Fermi level it is lowest (0.68) at −0.35 eV.", "The remaining notes are on the crystal's structure and ground state.", "The magnetic order is undecided, since the lowest states are too close to rank with confidence."]}, "run_times": {"this_property": ["Our DFT code, r²SCAN single point with density of states (9 atoms, 500 k-points, 3,249-point k-mesh for the density of states, spin-polarised): 2.9 min on 16 vCPUs (Intel Xeon)."]}}